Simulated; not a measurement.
{"formula": "SnGe2Se3", "space_group": "P2_1/m", "property": "relaxed structure and formation energy", "method": {"name": "r²SCAN+rVV10", "program": "dft", "known_error": "On layered crystals in our tests, it missed measured formation enthalpies by 0.08 eV per atom and volumes by 1.9% on average. Its competing phases and elements may have used any of our builds. Put on one zero, their energies agreed within 0.13 meV per atom in nine of ten, but about one magnetic run in fifty ended in another state."}, "notes": ["The values with spin–orbit coupling rest on a further run, with no atom moved. All the others leave it out.", "The hull is built from a list of measured and predicted phases of these elements, in the same method. Most of those were relaxed by a learned potential and then loosely by DFT, which in a few left the potential's cell as it was.", "A label such as Ge1 counts that element's sites, in the structure's order.", "The formation energy is relative to grey Sn, diamond Ge and trigonal Se.", "Our list of phases has no other structure of this formula, so none was compared."], "caution": "Some of these results are doubtful; see the notes after them.", "values": {"formation_energy_eV_per_atom": -0.278, "energy_above_hull_meV_per_atom": 43, "cohesive_energy_eV_per_atom": 3.56, "band_gap_eV": 0.25, "gap_is_direct": false, "least_direct_gap_eV": 0.3, "density_g_per_cm3": 5.47, "volume_Å3_per_atom": 25.32, "magnetic_order": "none", "formation_energy_with_spin_orbit_eV_per_atom": -0.274, "band_gap_with_spin_orbit_eV": 0.23, "least_direct_gap_with_spin_orbit_eV": 0.28, "dimensions_of_bonding": 2, "is_polar": false, "nearest_neighbours_Å": {"Ge–Se": 2.53, "Sn–Se": 2.7}, "neighbours": {"Sn": "4 Se (2 at 2.70, 1 at 2.75 and 1 at 3.32 Å) and 2 Ge at 3.07 Å [SnSe₄, all to one side, with angles of 77, 91, 92 and 162°; 2 more Se at 3.82 Å]", "Ge1": "3 Se (1 at 2.53 and 2 at 2.58 Å) and 2 Ge at 2.98 Å [GeSe₃, with angles of 95 and 98°]", "Ge2": "3 Se (1 at 2.55 and 2 at 2.58 Å) and 2 Sn at 3.07 Å [GeSe₃, with angles of 93 and 98°]", "Se1": "1 Ge at 2.53 Å and 2 Sn at 2.70 Å", "Se2": "3 Ge (1 at 2.55 and 2 at 2.58 Å)", "Se3": "2 Ge at 2.58 Å and 2 Sn at 2.75 and 3.32 Å"}, "shortest_distances_of_other_pairs_Å": {"Sn–Sn": 3.89}, "lowest_mixture_of_other_formulas": [{"formula": "GeSe", "space_group": "R-3m", "share_of_atoms": 0.667, "formation_energy_eV_per_atom": -0.242, "structure_is_from": "Alexandria"}, {"formula": "SnSe", "space_group": "Pnma", "share_of_atoms": 0.333, "formation_energy_eV_per_atom": -0.478, "structure_is_from": "the Materials Project"}], "energy_above_that_mixture_meV_per_atom": 43}, "structure": {"cell": {"a": 6, "b": 3.886, "c": 13.131, "beta": 96.93}, "sites": [["Sn", "2e", 0.015, 0.25, 0.2469], ["Ge", "2e", 0.5082, 0.25, 0.9146], ["Ge", "2e", 0.8414, 0.25, 0.5768], ["Se", "2e", 0.0838, 0.25, 0.8946], ["Se", "2e", 0.2548, 0.25, 0.5499], ["Se", "2e", 0.4578, 0.25, 0.2115]], "relaxed_in": "r²SCAN+rVV10", "before_relaxation": {"source": "a calculated one from the Alexandria database", "space_group": "P2_1/m", "cell": {"a": 6.107, "b": 3.931, "c": 13.532, "beta": 96.5}, "sites": [["Sn", "2e", 0.0129, 0.25, 0.2456], ["Ge", "2e", 0.5085, 0.25, 0.9138], ["Ge", "2e", 0.8418, 0.25, 0.5756], ["Se", "2e", 0.084, 0.25, 0.8933], ["Se", "2e", 0.2532, 0.25, 0.5482], ["Se", "2e", 0.4557, 0.25, 0.2097]]}}, "notes_on_the_results": {"notes": ["DFT reaches this structure both by itself and after a learned potential has taken the relaxation's first steps. No distortion of lower symmetry was looked for, except any that an order of spins or orbitals brings, so the crystal may be unstable against one.", "With a gap as narrow as this crystal's, r²SCAN+rVV10 can put the wrong valley lowest, as it does in Ge.", "Through its 4 Se, Sn shares edges with 2 Ge, and corners with 4 Sn (Sn–Se–Sn 92 to 162°) and 2 Ge. Through its 3 Se, Ge1 shares edges with 2 Sn, and corners with 2 Sn and 2 Ge (Ge–Se–Ge 98°). Through its 3 Se, Ge2 shares edges with 2 Ge, and corners with 2 Ge (Ge–Se–Ge 98°).", "The strongest bonds, judged by their lengths, form layers, and the shortest contact between those is Ge–Ge at 2.98 Å.", "The GeSe in the mixture lies 29 meV per atom below a measured form, which is in space group Pnma (COD 1528768).", "No moments survive from a start with parallel spins.", "The band gap is indirect, from a point near k = (0.33, 0, 0.37) to the zone-boundary point k = (0, 0, 0.5). The least direct gap lies at the zone-boundary point k = (0, 0, 0.5). Here k is in the reciprocal axes of the conventional cell.", "Spin–orbit coupling changes the gap by at most a third, and on average narrows the direct gaps by under a third of the least one, so the bands are taken not to be inverted by it.", "In r²SCAN+rVV10, a gap as narrow as this crystal's is often half the real one, or less."]}, "run_times": {"relaxation_and_ground_state": ["The learned potential PET-MAD, first guess at the structure, which DFT may not use (12 atoms): 14 s on 4 vCPUs (AMD EPYC).", "r²SCAN+rVV10 single point, 3 runs (12 atoms): from 12 s (48 k-points) to 23 s (36 k-points, spin-polarised) on 4 vCPUs (AMD EPYC), summing to 53 s.", "r²SCAN+rVV10 relaxation, 4 runs (12 atoms): from 10 s (36 k-points, 7 steps) to 17 s (60 k-points, 9 steps) on 16 vCPUs (AMD EPYC), summing to 48 s.", "r²SCAN+rVV10 single point with band energies, 4 runs (12 atoms, 80 k-points): from 5 s (bands at 15 k-points) to 13 s (bands at 146 k-points) on 16 vCPUs (AMD EPYC), summing to 35 s.", "r²SCAN+rVV10+SOC single point with band energies, 2 runs (12 atoms, 48 k-points): 17 s (bands at 12 k-points) and 23 s (with a search for the band edges over many further k-points) on 16 vCPUs (AMD EPYC).", "Together these used 37 vCPU-minutes."]}}